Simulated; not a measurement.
{"formula": "SrCd5Cl12", "space_group": "C2/m", "property": "Bader charges", "method": {"name": "r²SCAN+rVV10, with Bader's analysis of the density", "program": "our DFT code", "known_error": "In our tests on over 100 crystals, our DFT code's and VASP's mean charges of an element differed by 0.01 e in the median, and by about 0.3 e at most, in perchlorates, where our DFT code's match a calculation with all the electrons."}, "notes": ["Sites are numbered by element in the order of the structure's list, and are given only where an element's atoms differ by 0.05 e or more.", "A Bader charge is not an oxidation state: in a salt it's usually smaller, and in an alloy it also counts how the atoms share the space.", "Our own script averages the atoms' charges, and gives any maximum of the density on a bond between two like atoms of a non-metal or metalloid to those atoms.", "The remaining notes are on the crystal's structure and ground state.", "The gap of a halide in r²SCAN+rVV10 is typically 25 to 35% too narrow, by our tests."], "structure": {"cell": {"a": 6.776, "b": 11.736, "c": 11.809, "beta": 101.03}, "sites": [["Sr", "2a", 0, 0, 0], ["Cd", "2d", 0, 0.5, 0.5], ["Cd", "4g", 0, 0.3333, 0], ["Cd", "4h", 0, 0.1665, 0.5], ["Cl", "4i", 0.1249, 0, 0.3779], ["Cl", "4i", 0.3179, 0, 0.8715], ["Cl", "8j", 0.1275, 0.3339, 0.3807], ["Cl", "8j", 0.2232, 0.1804, 0.1287]], "relaxed_in": "r²SCAN+rVV10", "starting_structure": "a calculated one from the Alexandria database"}, "values": {"mean_charges_e": {"Sr": 1.62, "Cd": 1.21, "Cl": -0.64}, "charges_of_unlike_sites_e": {"Cl1": -0.62, "Cl2": -0.67, "Cl3": -0.61, "Cl4": -0.67}, "mean_basin_volumes_Å3": {"Sr": 18.2, "Cd": 16.0, "Cl": 30.0}}, "ground_state": {"method": "r²SCAN+rVV10", "program": "our DFT code", "energy_above_hull_meV_per_atom": 31, "magnetic_order": "none"}, "run_times": {"this_property": ["Our DFT code, r²SCAN+rVV10 single point with Bader charges (18 atoms, 108 k-points): 22 s on 16 vCPUs (Intel Xeon)."]}}